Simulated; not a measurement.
{"formula": "La2GeI2", "space_group": "P-3m1", "property": "Seebeck coefficient against doping and temperature", "of": {"carriers": "holes"}, "method": {"name": "Boltzmann equation at a constant relaxation time, on r²SCAN's bands with spin–orbit coupling and without rVV10", "program": "The DFT code and BoltzTraP2 26.3.1", "known_error": "In our tests on 18 doped crystals with gaps under 1 eV in r²SCAN, it missed 76 measured coefficients by 24 μV/K in the median, and nine in ten by under 100. Our checks add no k-points between the lines that a note describes, so a value can occasionally be off by several times what they show, above all where many bands cross near an edge, as in a supercell."}, "notes": ["The undoped values hang on the gap, and the coefficient above all on the assumption that electrons and holes have the same relaxation time. At 300 K they hold only for a perfect crystal, since a real one's defects can outnumber so few carriers.", "Each mass is that of one parabolic band with as many holes and the same conductivity or Seebeck coefficient. Those are of the holes alone, and count the undoped crystal's own among them.", "While one sign of carrier conducts, the coefficient depends on how the relaxation time changes with energy, and not on its length. The second set of values has scattering in proportion to the density of states, which in doped crystals missed measurements by more, nearly always falling short, and sometimes had the wrong sign.", "Doping only moves the Fermi level in the static crystal's bands, which is crude at 10²¹ per cm³. Phonon drag and polarons are left out, and whether the crystal can be so doped or so heated isn't calculated."], "caution": "Some of these results are doubtful; see the notes after them.", "values": {"net_doping_per_cm3": [1e+18, 1e+19, 1e+20, 1e+21], "seebeck_coefficient_microvolt_per_K": {"300 K": [671, 475, 297, 136], "600 K": [-172, 429, 370, 175], "900 K": [-208, -144, 281, 194]}, "seebeck_coefficient_with_scattering_by_density_of_states_microvolt_per_K": {"300 K": [507, 312, 144, 86], "600 K": [-422, 68, 285, 145], "900 K": [-321, -316, 7, 169]}, "seebeck_coefficient_by_axis_microvolt_per_K": {"a": {"300 K": [674, 478, 299, 137], "600 K": [-152, 439, 371, 176], "900 K": [-201, -135, 286, 194]}, "c": {"300 K": [571, 376, 204, 69], "600 K": [-465, -41, 287, 114], "900 K": [-326, -328, -61, 185]}}, "conductivity_over_relaxation_time_1e18_per_ohm_m_s": {"300 K": [0.02, 0.19, 1.9, 19], "600 K": [0.13, 0.19, 1.7, 16], "900 K": [1.3, 1.1, 1.6, 13]}, "conductivity_over_relaxation_time_by_axis_1e18_per_ohm_m_s": {"a": {"300 K": [0.029, 0.28, 2.8, 28], "600 K": [0.18, 0.29, 2.5, 23], "900 K": [1.8, 1.6, 2.4, 19]}, "c": {"300 K": [0.0015, 0.015, 0.12, 0.63], "600 K": [0.024, 0.012, 0.059, 0.4], "900 K": [0.21, 0.17, 0.079, 0.32]}}, "undoped_seebeck_coefficient_microvolt_per_K": {"300 K": -512, "600 K": -278, "900 K": -214}, "undoped_seebeck_coefficient_with_scattering_by_density_of_states_microvolt_per_K": {"300 K": -743, "600 K": -440, "900 K": -321}, "undoped_seebeck_coefficient_by_axis_microvolt_per_K": {"a": {"300 K": -477, "600 K": -264, "900 K": -208}, "c": {"300 K": -848, "600 K": -471, "900 K": -326}}, "undoped_conductivity_over_relaxation_time_1e18_per_ohm_m_s": {"300 K": 0.00036, "600 K": 0.14, "900 K": 1.3}, "undoped_conductivity_over_relaxation_time_by_axis_1e18_per_ohm_m_s": {"a": {"300 K": 0.00048, "600 K": 0.2, "900 K": 1.8}, "c": {"300 K": 0.0001, "600 K": 0.03, "900 K": 0.21}}, "undoped_carriers_of_each_sign_per_cm3": {"300 K": 4100000000000000.0, "600 K": 1.9e+18, "900 K": 1.9e+19}, "fermi_level_below_the_valence_band_top_eV": {"300 K": [-0.11, -0.05, 0.01, 0.1], "600 K": [-0.27, -0.19, -0.07, 0.07], "900 K": [-0.3, -0.28, -0.17, 0.02]}, "conductivity_mass_in_electron_masses": {"300 K": [1.4, 1.4, 1.5, 1.5], "600 K": [1.7, 1.7, 1.7, 1.8], "900 K": [2.0, 2.0, 2.0, 2.2]}, "seebeck_mass_in_electron_masses": {"300 K": [4.0, 4.0, 4.6, 5.3], "600 K": [4.2, 4.2, 4.2, 3.9], "900 K": [3.4, 3.4, 3.3, 3.1]}, "highest_power_factor_over_relaxation_time_1e10_W_per_m_K2_s": {"300 K": 35, "600 K": 48, "900 K": 49}, "doping_at_that_power_factor_per_cm3": {"300 K": 8e+20, "600 K": 9e+20, "900 K": 1e+21}, "seebeck_coefficient_at_that_power_factor_microvolt_per_K": {"300 K": 150, "600 K": 185, "900 K": 194}, "gap_of_these_bands_eV": 0.49}, "structure": {"cell": {"a": 4.471, "c": 10.877}, "sites": [["La", "2d", "1/3", "2/3", 0.1544], ["Ge", "1a", 0, 0, 0], ["I", "2d", "1/3", "2/3", 0.6564]], "relaxed_in": "r²SCAN+rVV10", "starting_structure": "a measured one from the Crystallography Open Database"}, "ground_state": {"method": "r²SCAN+rVV10", "program": "dft", "energy_above_hull_meV_per_atom": 0, "magnetic_order": "none"}, "notes_on_the_results": {"notes": ["The undoped crystal's own electrons and holes change the coefficient by 10 μV/K or more up to 10¹⁹ per cm³ at 600 K and up to 10²⁰ at 900 K, and the second set's often at heavier doping and lower temperature too. Those values, of which some even have their sign reversed, hang on the gap, and on giving electrons and holes the same relaxation time. r²SCAN usually makes a gap too narrow. HSE06 gives these bands a gap of 0.55 eV.", "The bands have a gap of 0.49 eV, against a gap of 0.57 eV without spin–orbit coupling. r²SCAN puts empty f bands too low and filled ones too high, so these results would be unreliable if the narrow f bands of La lay near a band edge, which this calculation doesn't tell.", "Within 0.3 eV of their top, the valence bands have maxima at Γ (one valley), at L (3 valleys, 0.07 eV lower) and at Γ (one valley, 0.10 eV lower). Valleys with a barrier of under 15 meV between them count as one. Where two bands cross, the interpolation can make the crossing look like a valley.", "The sums count the calculated bands' states within 1.2 eV of the band edges, with BoltzTraP2's limit on the Fermi function's argument (fd._FD_XMAX) set to 60. For the second set, our script finds the mean squared velocity at each energy in bins of 0.005 meV, on up to eight randomly shifted k-meshes.", "BoltzTraP2 interpolated the bands from 409 k-points that symmetry leaves distinct, and misses further points near the edges by about 1 meV. The crystal's lattice planes lie up to 10.9 Å apart, so each k-point near a band edge was put on a line of 12 across the zone, at right angles to those planes. As a check, the sums were repeated with lines of half as many, and with a Fourier series that is smoother from one line to the next, each time with other random shifts. That changes the given tables of Seebeck coefficients and conductivities by 2% or less, with a coefficient's size taken as at least 86 μV/K and at most 500.", "The values without an axis are for grains of all orientations side by side. It can conduct under 5% as well along c as it does at best, so the coefficient there is of little use, and a few carriers of the other sign can set it.", "The highest power factor is sought among the dopings of 10¹⁷ to 10²¹ per cm³ that give the coefficient the carriers' own sign, and leave the Fermi level within 0.5 eV of the gap. At 900 K it is still rising at one of those limits.", "The remaining notes are on the crystal's structure and ground state.", "At its size, the gap in r²SCAN+rVV10 is typically 20 to 40% too narrow, by our tests, and can be under half the real one."]}, "run_times": {"this_property": ["r²SCAN single point, 2 runs (5 atoms): 5 s (75 k-points) and 8 s (243 k-points) on 4 vCPUs (AMD EPYC).", "r²SCAN single point with band energies, 2 runs (5 atoms, 144 k-points): 8 s (bands at 13 k-points) and 12 s (bands at 70 k-points) on 4 vCPUs (AMD EPYC).", "r²SCAN+SOC single point with band energies, 3 runs (5 atoms, 144 k-points): from 8 s (bands at 31 k-points) to 17 s (bands at 108 k-points) on 16 vCPUs (AMD EPYC), summing to 37 s.", "r²SCAN+SOC single point with band energies (5 atoms, 144 k-points, bands at 183 k-points): 87 s on 4 vCPUs (Intel Xeon).", "BoltzTraP2, band interpolation and Boltzmann transport, 3 runs (5 atoms, 4 bands): from 6 s to 6 s (both of those: 409 irreducible k-points) on 4 vCPUs (Intel Xeon), summing to 18 s.", "BoltzTraP2, band interpolation and search for valleys (5 atoms, 4 bands, 232 irreducible k-points): 2 s on 4 vCPUs (Intel Xeon).", "Together these used 19 vCPU-minutes."]}}